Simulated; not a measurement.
{"formula": "HfFe8Al3", "space_group": "P3m1", "property": "electric field gradients and quadrupole couplings", "method": {"name": "r²SCAN", "program": "dft", "known_error": "In our tests on 74 crystals, none a known magnet or with a U, 83 quadrupole couplings lay typically 10% from the measured ones, but small ones can be far off, and in four salts with nearly degenerate d orbitals Fe's Mössbauer splittings were mostly 1.6 to 3 times too large."}, "notes": ["The gradients are for atoms at rest. Vzz is the tensor's principal value of largest size. A coupling is the size of eQVzz/h, for the isotope's tabulated quadrupole moment Q (Stone, IAEA, INDC(NDS)-0833, 2021). A site's number counts its element's sites in the structure's order.", "Spin–orbit coupling is left out, which can move the gradients at and beside Hf. In our tests it moved some heavy elements' by next to nothing, and Bi's in Bi₂Se₃ by over half.", "The gradients are those of the magnetic state, whose order, uneven filling of the orbitals or slight distortion can give a site a gradient or an asymmetry that the structure's symmetry forbids. Where it makes a site's atoms differ, the largest is given. An NQR line leaves out the hyperfine field of that order, which would split it.", "The remaining notes are on the crystal's structure and ground state.", "r²SCAN puts the magnetic metals Cr, Fe and Co too low in energy beside many of their compounds, so one that has been made can seem unstable, most of all where that element is among its competing phases.", "r²SCAN can give a metal moments that are too large, or that the real one lacks, and can choose the wrong order."], "caution": "Some of these results are doubtful; see the notes after them.", "values": {"sites": {"Hf": {"Vzz_1e21_V_per_m2": -3.56, "asymmetry": 0.0, "isotope": "177Hf", "quadrupole_coupling_size_MHz": 290, "highest_NQR_line_MHz": 62.2}, "Fe1": {"Vzz_1e21_V_per_m2": -7.26, "asymmetry": 0.0}, "Fe2": {"Vzz_1e21_V_per_m2": -5.3, "asymmetry": 0.0}, "Fe3": {"Vzz_1e21_V_per_m2": -7.98, "asymmetry": 0.23}, "Fe4": {"Vzz_1e21_V_per_m2": -7.26, "asymmetry": 0.49}, "Al1": {"Vzz_1e21_V_per_m2": -1.24, "asymmetry": 0.0, "Vzz_axis": "along c (towards a neighbouring Hf)", "isotope": "27Al", "quadrupole_coupling_size_MHz": 4.39, "highest_NQR_line_MHz": 1.32}, "Al2": {"Vzz_1e21_V_per_m2": 0.48, "asymmetry": 0.0, "Vzz_axis": "along c (towards a neighbouring Al)", "isotope": "27Al", "quadrupole_coupling_size_MHz": 1.7, "highest_NQR_line_MHz": 0.509}, "Al3": {"Vzz_1e21_V_per_m2": -0.61, "asymmetry": 0.0, "Vzz_axis": "along c (towards a neighbouring Al)", "isotope": "27Al", "quadrupole_coupling_size_MHz": 2.15, "highest_NQR_line_MHz": 0.646}}}, "structure": {"cell": {"a": 4.846, "c": 7.76}, "sites": [["Hf", "1a", 0, 0, 0], ["Fe", "1b", "1/3", "2/3", 0.0662], ["Fe", "1b", "1/3", "2/3", 0.5629], ["Fe", "3d", 0.1641, 0.8359, 0.3212], ["Fe", "3d", 0.5043, 0.4957, 0.8115], ["Al", "1a", 0, 0, 0.6219], ["Al", "1c", "2/3", "1/3", 0.1384], ["Al", "1c", "2/3", "1/3", 0.5027]], "relaxed_in": "r²SCAN", "starting_structure": "a calculated one from the Alexandria database"}, "ground_state": {"method": "r²SCAN", "program": "dft", "energy_above_hull_meV_per_atom": 116, "magnetic_order": "antiferromagnetic"}, "notes_on_the_results": {"notes": ["By Löwdin's projections, Al1's p orbital along the axis of Vzz holds 0.95 electrons, and the two across it 0.86 each on average; Al2's p orbital along the axis of Vzz holds 0.85 electrons, and the two across it 0.91 each on average; Al3's p orbital along the axis of Vzz holds 0.88 electrons, and the two across it 0.85 each on average. These counts move charge from anions to cations, so they compare only between sites with like neighbours, and to about 0.03 electron. In our tests an imbalance of under 0.2 electron followed the gradient poorly.", "At Hf, Fe1, Fe2, Fe3 and Fe4, a coarser mesh of k-points may change the gradient by up to a quarter, or by 0.04 × 10²¹ V/m² where it is small."]}, "run_times": {"this_property": ["r²SCAN single point with electric field gradients, 2 runs (24 atoms, spin-polarised): 1.8 min (400 k-points) and 3.3 min (676 k-points) on 16 vCPUs (Intel Xeon).", "r²SCAN single point (24 atoms, 400 k-points, spin-polarised): 44 s on 16 vCPUs (AMD EPYC).", "Together these used 93 vCPU-minutes."]}}